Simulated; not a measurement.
{"formula": "KIF6", "space_group": "R-3", "property": "Bader charges", "method": {"name": "r²SCAN, with Bader's analysis of the density", "program": "our DFT code", "known_error": "In our tests on over 100 crystals, our DFT code's and VASP's mean charges of an element differed by 0.01 e in the median, and by about 0.3 e at most, in perchlorates, where our DFT code's match a calculation with all the electrons."}, "notes": ["A Bader charge is not an oxidation state: in a salt it's usually smaller, and in an alloy it also counts how the atoms share the space.", "Our own script averages the atoms' charges, and gives any maximum of the density on a bond between two like atoms of a non-metal or metalloid to those atoms.", "The values leave out spin–orbit coupling.", "The remaining notes are on the crystal's structure and ground state.", "The gap of a halide in r²SCAN is typically 25 to 35% too narrow, by our tests.", "With spin–orbit coupling a gap in r²SCAN is usually too narrow, so it needn't be nearer the real one than the gap without."], "structure": {"cell": {"a": 7.551, "c": 7.584}, "sites": [["K", "3a", 0, 0, 0], ["I", "3b", 0, 0, 0.5], ["F", "18f", 0.0602, 0.2336, 0.6602]], "relaxed_in": "r²SCAN", "starting_structure": "a calculated one from the Open Quantum Materials Database"}, "values": {"mean_charges_e": {"K": 0.93, "I": 3.1, "F": -0.67}, "mean_basin_volumes_Å3": {"K": 19.8, "I": 11.8, "F": 15.5}}, "ground_state": {"method": "r²SCAN", "program": "our DFT code", "energy_above_hull_meV_per_atom": 29, "magnetic_order": "none"}, "notes_on_the_results": {"notes": ["The remaining notes are on the crystal's structure and ground state.", "Another structure of this formula, one built by analogy with a form of KAuF₆, in space group P1, lies 25 meV per atom below the crystal."]}, "run_times": {"this_property": ["Our DFT code, r²SCAN single point with Bader charges (8 atoms, 320 k-points): 5 s on 4 vCPUs (AMD EPYC)."]}}